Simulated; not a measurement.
{"property": "XPS core-level shifts at a defect", "host": "hexagonal La₂O₃", "formula": "La2O3", "space_group": "P-3m1", "defect": "Zr on a site of La next to an interstitial O", "symbol": "Zr_La–O_i(+1)", "charge": 1, "series": ["Core-level shifts of Zr in hexagonal La₂O₃", "Core-level shifts of the host's atoms around a guest on a site of La next to an interstitial O in hexagonal La₂O₃"], "method": "Every value is calculated by DFT, and not measured, in the plane-wave PAW program VASP 6.6.1. The cell has 120 sites, on a lattice from r²SCAN in our DFT code, with one mean-value k-point, a cutoff of 410 eV and the PAW files La, O and Zr_sv. The start is the lowest state of this charge in an earlier search of many sites, shapes and spins, in r²SCAN and HSE06. Its relaxation is in the meta-GGA r²SCAN, as a closed shell. That state's bonds, charges and core levels are used to choose at most three atoms, within 5.5 Å of the defect. On that structure, r²SCAN, the screened hybrid HSE06 and the GGA PBEsol give each one's binding energy as the difference of two total energies (ΔSCF), without and with a whole core hole. Its electron leaves the cell, the valence electrons relax, and the atoms and the other core electrons are held. The hole has no spin, and there is no spin–orbit coupling. Such an energy holds a constant of the PAW file, so only its shift is given, from a reference in the same supercell. Our own code aligns each cell with the perfect one by its far atoms' core levels, and takes out the potential of a charged defect's images, as Kumagai and Oba's point charges (Phys. Rev. B 89, 195205) in the crystal's calculated static permittivity. Bader charges are from critic2, with the smooth valence density summed in the whole density's basins, so they can differ from all-electron ones. The warm-ups start from neutral atoms' density, which in a charged cell draws a harmless warning from VASP's mixer (BRMIX).", "definitions": "A positive shift is to a higher binding energy. It's that between two peaks of one sample, with one Fermi level, in the limit of few defects. A defect that moves the Fermi level also moves all the peaks together, which isn't counted. A charged defect's own potential is counted, with no screening by free carriers or by a nearby defect of the other sign. The initial-state part is from the Kohn–Sham core level in the ground state, and the screening part is the rest, which is negative where the electrons screen the hole better than at the reference. The final state is the one that an SCF with a closed shell reached, and there are no satellites, widths or intensities. Few atoms lie beside a dilute defect, so a shift doesn't show that its peak could be seen. A small v is a vacancy.", "lab_check": "This method missed its lab check, whose mark was a mean miss of 25%. On 36 shifts of a host's atom with one or two known bonds changed, r²SCAN's mean miss was 0.63 eV, or 56% of the measured shifts' mean size (59% in HSE06 and 52% in PBEsol). Of the 34 that were measured at 0.3 eV or more, it gave 33 the right sign and 1 almost no shift, but it gave the smaller shift of Si–H in silicon the wrong sign. All are lines of O, C, Si, Ge or As, so no metal's line was checked, and none was measured at a lone defect in a bulk crystal. They are of the same bond at a surface, at an interface or in a film, where its strain, screening and charge differ. Our shift was too large in 13 of the 14 where our defect was charged (mostly O–H), and too small in 15 of the 22 where it was neutral. On 6 shifts between two forms of a guest, mostly in heavily doped or implanted samples, r²SCAN's mean miss was 2.55 eV (89%), with every sign right. Most of that miss is from two shifts in SiO₂ between forms of opposite charge, which it made about 2.5 times too large.", "known_error": "In our tests in r²SCAN, a cell about twice as large moved 35 shifts at 16 charged defects by a mean 0.02 eV (1.5% of their mean size) and at most 0.08, and 12 shifts at 6 neutral ones by a mean 0.04 eV (6%) and at most 0.15, at a deep defect in silicon. A cutoff of 600 eV with harder PAW files for the light elements moved 20 shifts by a mean 0.01 eV (0.7%). Like atoms' core levels in the perfect cells differ by up to 0.04 eV, and mostly by under 0.01, so a shift of under 0.1 eV means little. Searching 61 defects again, with three times the random moves, found a lower state at 7 of their 183 stable charges (4%).", "lines": [{"line": "Zr 3d", "atom": "Zr2", "which": "the defect's own Zr", "neighbours_in_r²SCAN": "6 O at 2.08 to 2.27 Å", "Bader_charge_in_r²SCAN_e": 2.57, "against": "the line of Zr_La(+1) in the same crystal", "shift_eV": {"r²SCAN": -0.04, "HSE06": -0.03, "PBEsol": -0.04}, "agreement_between_methods": "The three methods agree that it's within 0.1 eV of zero. They span 0.01 eV.", "parts_in_r²SCAN_eV": {"initial_state": -0.08, "screening": 0.04}, "alignment_and_images_included_in_r²SCAN_eV": 0.05, "reference_sites_in_r²SCAN": [{"neighbours": "6 O at 2.06 to 2.24 Å", "Bader_charge_e": 2.58}]}, {"line": "O 1s", "atom": "O1", "which": "part of the defect itself, on no site of O's own or sharing one", "neighbours_in_r²SCAN": "1 O at 1.47 Å, 1 Zr at 2.27 Å and 3 La at 2.50 to 3.11 Å", "Bader_charge_in_r²SCAN_e": -0.76, "against": "the mean line of O's sites in the perfect crystal", "shift_eV": {"r²SCAN": 2.97, "HSE06": 3.1, "PBEsol": 2.84}, "agreement_between_methods": "The three methods agree on the sign. They span 0.26 eV, or 9% of their mean size.", "parts_in_r²SCAN_eV": {"initial_state": 2.58, "screening": 0.39}, "alignment_and_images_included_in_r²SCAN_eV": 0.1, "reference_sites_in_r²SCAN": [{"share": 0.33, "neighbours": "6 La at 2.73 Å", "Bader_charge_e": -1.44, "shift_from_the_mean_eV": -0.26}, {"share": 0.67, "neighbours": "4 La at 2.37 to 2.45 Å", "Bader_charge_e": -1.36, "shift_from_the_mean_eV": 0.13}]}], "structure_in_r²SCAN": {"shape": "One Zr lies 0.40 Å from a 7-fold site of La, with 6 O at 2.08 to 2.27 Å. One O lies 0.88 Å from a 6-fold site of O, with 1 O at 1.47 Å, 1 Zr at 2.27 Å and 3 La at 2.50 to 3.11 Å. Those two atoms are 2.27 Å apart. The site of O that holds O and O is of kind 1 of 2, which has 6 La at 2.73 Å in the perfect crystal.", "largest_force_eV_per_Å": 0.03, "triplet_above_the_closed_shell_at_this_structure_and_k_point_eV": 4.29, "nearest_and_most_shifted_atoms": {"columns": "atom, x, y and z (Å from the defect's middle), Bader charge (e), and initial-state shift (eV; La 3d, O 1s and Zr 3d) from its own site in the perfect crystal, or for one of the defect's own atoms from its reference", "rows": ["O1 -0.711 0.583 -0.662 -0.76 +2.58", "Zr2 0.711 -0.583 0.662 +2.57 -0.08", "O3 -1.796 0.116 -1.530 -0.76 +2.57", "O4 0.645 1.427 1.179 -1.32 +0.37", "O5 2.317 -1.861 1.011 -1.36 +0.38", "O6 -1.038 -1.717 0.870 -1.37 +0.36", "O7 0.649 -0.688 2.762 -1.35 +0.43", "O8 2.179 0.178 -0.854 -1.42 +0.24", "La9 -1.372 2.730 0.425 +2.11 +0.13", "La10 0.569 1.459 -2.678 +2.12 +0.10", "La11 -3.320 -0.787 0.335 +2.11 +0.23", "O12 -3.320 1.499 0.984 -1.36 +0.12", "O13 0.544 -0.787 -3.389 -1.36 +0.06", "O14 0.576 -3.258 -1.334 -1.42 -0.04", "La15 -1.390 -2.003 -2.772 +2.11 -0.05", "O16 -1.406 2.602 -3.326 -1.37 +0.09", "La17 4.430 -0.815 0.328 +2.09 +0.25"]}, "references": {"Zr_La(+1)": "One Zr lies on a 7-fold site of La, with 6 O at 2.06 to 2.24 Å."}, "primitive_cell_Å": ["3.9352 0.0000 0.0000", "-1.9676 3.4080 0.0000", "0.0000 0.0000 6.1270"], "supercell_matrix": [[2, 4, 0], [2, -2, 0], [-1, -2, -2]], "nearest_image_Å": 13.6}, "run_times": ["r²SCAN relaxation in VASP, with core levels and a triplet's single point, 2 runs (120 to 121 atoms): 2,022 to 4,998 s each on 16 vCPUs (AMD EPYC, Intel Xeon).", "r²SCAN relaxation of the perfect cell in VASP, with core levels (120 atoms): 1,021 s on 16 vCPUs (AMD EPYC).", "r²SCAN single point in VASP, and its Bader charges in critic2, 3 runs (120 to 121 atoms): 481 to 2,693 s each on 16 vCPUs (AMD EPYC).", "r²SCAN single points without a core hole and with each, in VASP, from a semilocal warm-up, 3 runs (120 to 121 atoms): 2,306 to 3,094 s each on 16 vCPUs (AMD EPYC, Intel Xeon).", "HSE06 single point without a core hole, in VASP, from a semilocal warm-up, 3 runs (120 to 121 atoms): 1,283 to 1,773 s each on 16 vCPUs (AMD EPYC, Intel Xeon).", "HSE06 single point with a core hole, in VASP, from a semilocal warm-up, 5 runs (120 to 121 atoms): 1,027 to 3,288 s each on 16 vCPUs (AMD EPYC, Intel Xeon).", "PBEsol single points without a core hole and with each, in VASP, from a semilocal warm-up, 3 runs (120 to 121 atoms): 351 to 1,007 s each on 16 vCPUs (AMD EPYC, Intel Xeon).", "PBEsol single point without a core hole, in VASP, from a semilocal warm-up (120 atoms): 292 s on 16 vCPUs (AMD EPYC)."]}